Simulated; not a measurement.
{"formula": "CuAu4", "space_group": "C2/m", "property": "orbital make-up of the electronic states", "method": {"name": "r²SCAN, with Löwdin's projections of the states", "program": "our DFT code", "known_error": "In our tests on 61 crystals, our DFT code and VASP agreed within 0.05 eV on a centre and 1 point on a share nine times in ten, but another choice of orbitals often changes a share by 10 to 60% of itself, and typically moves a centre by 0.1 eV, or by 0.3 for an early metal's d and 0.7 for a metal's p."}, "notes": ["Our DFT code projects the states on free atoms' orbitals, made orthogonal by Löwdin's method, and our own script averages over energy, so counts and shares are approximate.", "A shell's centre is the mean energy of the middle 80% of its filled states, over all its element's atoms, and its marks are the means around their 10% and 90% points. Its count includes its share of the bonds, so a formally empty shell has one too.", "Energies are from the Fermi level, and states are counted down to −12 eV. A shell may have gaps between its marks, so its centre is a mean and needn't be a level. Weight in a distant band can pull a mark far out, and the centre too.", "Densities of states are of both spins, and are converged to about 5%, except beside narrow peaks and in dips. Those at the Fermi level are averaged over about 0.1 eV, so beside a steep edge they take in its tail.", "These states are calculated without spin–orbit coupling, which would split Au 5d."], "caution": "Some of these results are doubtful; see the notes after them.", "structure": {"cell": {"a": 10.105, "b": 2.875, "c": 7.253, "beta": 128.75}, "sites": [["Cu", "2a", 0, 0, 0], ["Au", "4i", 0.2182, 0, 0.8049], ["Au", "4i", 0.4121, 0, 0.6277]], "relaxed_in": "r²SCAN", "starting_structure": "a calculated one from the Alexandria database"}, "values": {"filled_shells": {"Cu 3d": {"electrons_per_atom": 9.8, "centre_eV": -2.46, "lower_mark_eV": -4.5, "upper_mark_eV": -1.7}, "Au 5d": {"electrons_per_atom": 9.8, "centre_eV": -4.4, "lower_mark_eV": -6.4, "upper_mark_eV": -2.3}}, "states_at_the_fermi_level_per_eV_per_atom": 0.26, "mean_states_per_eV_per_atom_in_ranges_from_the_fermi_level": {"−1.5 to 0 eV": 0.29, "−0.3 to 0 eV": 0.26, "0 to 0.3 eV": 0.26, "0 to 1.5 eV": 0.27}, "shares_at_the_fermi_level_percent": {"Au 5d": 24, "Cu 3d": 8, "the rest": 68}, "states_at_the_fermi_level_per_eV_per_atom_of_its_element": {"Cu 3d": 0.1, "Au 5d": 0.08}}, "ground_state": {"method": "r²SCAN", "program": "our DFT code", "energy_above_hull_meV_per_atom": 16, "magnetic_order": "none"}, "notes_on_the_results": {"notes": ["Within 1.5 eV of the Fermi level the density of states, per eV and atom and averaged over about 0.1 eV, is highest (0.44) at the lower end of that range. Within 1.5 eV of the Fermi level it is lowest (0.25) at the upper end of that range.", "The rest of the states lies in shells that aren't named, such as most elements' outer s, or in no orbital, as between the atoms. At the Fermi level it is so large that the named shells are a poor description. Most metals' empty p shells aren't projected on, so their neighbours' counts and shares take in part of that weight.", "The remaining notes are on the crystal's structure and ground state.", "Another structure of this formula, one from Alexandria in space group I4/mmm, lies 14 meV per atom below the crystal."]}, "run_times": {"this_property": ["Our DFT code, r²SCAN single point with density of states (5 atoms, 13×13×13 k-mesh, 24×24×24 k-mesh for the density of states): 2.6 min on 16 vCPUs (Intel Xeon)."]}}